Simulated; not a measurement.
{"material": "amorphous TiO₂", "defect": "Sc in place of Ti", "method": "These results are calculated by density functional theory, in the hybrid HSE06 unless a key names another functional. The film is modelled by 6 periodic cells, with no surface, which were chosen from 8 for a low energy and a wide gap. First the learned potential PET-MAD-S 1.6 quenched them from the melt at about 50 K/ps, with springs to keep hot anions from pairing. r²SCAN then aged each by keeping whichever of over 100 local disturbances lowered it, and r²SCAN+rVV10 relaxed it to zero stress. Plain r²SCAN then relaxed its atoms once more. Each site is a random Ti atom of a cell. The film only relaxes about the defect, and isn't melted or annealed with it, so an impurity that was there during growth may be bonded otherwise. Our plane-wave PAW DFT code relaxed each charge at fixed volume and spin, first in r²SCAN (500 eV) from distorted starts and from the neighbouring charges' structures, and then in HSE06 (450 eV) from the best of those, at Γ. Spin–orbit coupling and zero-point motion are left out. Charged cells have Kumagai and Oba's correction, and vertical levels that of Gake et al., both in our own code, with the film's dielectric constants from perturbation theory in r²SCAN, at Γ in one to three of its cells.", "known_error": "In our tests, mostly on vacancies, H and main-group guests in oxides and nitrides, a site's thermodynamic level in HSE06 moved by 0.05 eV in VASP at the same structures (root mean square), by 0.2 in a cell four times as large, and by 0.2 with 60% more starts, which moved a mean of six sites by 0.1. Most hardly moved, and a few by 1 eV or more. Those starts moved HSE06's vertical levels by 0.4 eV, and formation energies in both HSE06 and r²SCAN by 0.2, apart from two sites in Si₃N₄. Where we compared them, HSE06's gaps of such cells lay from about 1.5 eV under measured ones (SiO₂ and AlN) to about 1 over (Nb₂O₅), so whether a level near an edge is in a real film's gap isn't settled.", "check_against_measurements": "In HSE06, eleven vertical levels in amorphous oxides were 0.9 eV from measured absorption, photoemission and detrapping energies (root mean square), which misses our bar of 0.6, though an absorption also has the attraction that these leave out. The error in a change was 1.2 eV, against 2.1 for predicting none. HSE06's thermodynamic levels in two silicate glasses failed against redox potentials in melts: under 80% of pairs were in order, and changes were worse than predicting none. A melt compensates each charge and these cells don't, and the errors follow the defect's charge, by about 1 eV for each unit.", "definitions": "A level is the Fermi level at which two relaxed charges are equal in energy, whatever barrier lies between them. A vertical level keeps the atoms of its first charge, and has no attraction between electron and hole. Each method's edges are its own highest filled and lowest empty levels of the same cell with nothing added. They can be tail states, and they and the film's own traps can lie on the miscoordinated atoms that a fast quench leaves. U is the level at which a charge gains an electron less that at which it loses one. It is given only at sites where every carrier is on or beside the defect, and the spin on the Sc changes in both steps with no bond between anions made or broken, so its mean needn't be the difference of the mean levels. A carrier counts as spread if under about half of it lies in a sphere of 15 atoms' volume. So small a cell can't hold a shallow, hydrogen-like state. A state with no unpaired electron is spin-restricted. Each method has its own state of each charge, which is the lowest that it found, except that one with a spread carrier has to be 0.7 eV lower to count, and one with a carrier trapped elsewhere 0.5 eV. Charges that weren't tried can be lower, as the film itself can trap further carriers. A bond is any contact within 0.45 Å of the covalent radii's sum that no third atom bridges at over 80°. Formation energies have the Fermi level at the method's own valence edge, and exchange atoms with hcp Sc and ω-Ti. They leave out what the glass itself gained, where undoing the defect shows a gain. If the Sc held all the change, its formal valence would be the charge plus 4. An atom's spin or share is that in its Voronoi cell.", "charges_tried": ["0", "−1"], "site": "3 of 6", "place_angstrom": [5.48, 0.38, 0.22], "bonds_of_the_Ti_that_was_there_in_r2scan": "O at 1.79, O at 1.88, O at 1.90, O at 1.99, O at 2.00, O at 2.52 Å", "the_host_cells_atoms_by_number_of_bonds_in_r2scan": {"O": {"2": 15, "3": 51, "4": 6}, "Ti": {"5": 11, "6": 23, "7": 2}}, "structure_before_relaxing_made_from_the_r2scan_host": {"lattice_angstrom": [[10.487, 0.106, 0.014], [0.114, 10.981, 0.241], [0.017, 0.239, 10.713]], "positions_angstrom": {"O1": [6.76, 10.45, 10.22], "O2": [5.53, 4.83, 2.28], "O3": [4.77, 5.55, 10.15], "O4": [4.25, 8.07, 8.54], "O5": [6.57, 1.28, 1.33], "O6": [2.35, 3.66, 6.35], "O7": [2.44, 10.53, 4.53], "O8": [7.01, 5.62, 9.1], "O9": [0.89, 9.74, 0.11], "O10": [2.96, 9.18, 2.09], "O11": [5.14, 6.14, 7.32], "O12": [2.54, 11.28, 7.85], "O13": [1.26, 11.02, 2.43], "O14": [10.51, 5.24, 1.99], "O15": [5.25, 8.4, 5.93], "O16": [8.03, 5.24, 6.68], "O17": [10.33, 3.77, 10.89], "O18": [1.51, 1.32, -0.18], "O19": [10.34, 4.93, 7.31], "O20": [3.52, 6.74, 1.22], "O21": [10.3, 7.32, 6.8], "O22": [0.78, 2.41, 7.95], "O23": [7.03, 9.34, 4.1], "O24": [3.74, 6.77, 4.85], "O25": [6.07, 3.58, 7.82], "O26": [4.7, 3.18, 0.64], "O27": [0.74, 2.7, 3.22], "O28": [9.84, 6.08, 9.46], "O29": [2.83, 9.12, 6.83], "O30": [0.33, 7.08, 0.6], "O31": [8.21, 10.33, 1.95], "O32": [8.21, 3.77, 2.57], "O33": [4.35, 1.87, 6.59], "O34": [9.52, 1.55, 1.7], "O35": [2.28, 6.34, 6.64], "O36": [9.49, 0.78, 10.05], "O37": [1.32, 7.17, 3.48], "O38": [3.7, 0.89, 0.93], "O39": [1.83, 5.41, 9.43], "O40": [3.73, 10.24, 10.18], "O41": [3.15, 4.97, 3.31], "O42": [10.23, 10.97, 6.58], "O43": [1.46, 1.49, 5.5], "O44": [0.58, 9.13, 5.17], "O45": [6.75, 1.93, 5.93], "O46": [3.51, 2.12, 3.72], "O47": [2.32, 4.02, 0.86], "O48": [6.95, 8.31, 8.52], "O49": [8.75, 9.08, 10.48], "O50": [0.47, 4.95, 4.96], "O51": [6.54, 6.06, 4.81], "O52": [5.69, 9.83, 1.75], "O53": [7.14, 3.56, 0.11], "O54": [5.52, 7.39, 3.0], "O55": [8.14, 7.61, 2.1], "O56": [1.34, 7.93, 8.83], "O57": [5.59, 1.83, 9.49], "O58": [9.43, 2.62, 5.8], "O59": [5.1, 4.12, 5.14], "O60": [5.49, 11.17, 4.68], "O61": [5.88, 7.73, 0.26], "O62": [5.42, 10.62, 7.65], "O63": [3.34, 3.02, 9.01], "O64": [6.24, 2.22, 3.41], "O65": [7.73, 0.83, 7.91], "O66": [9.6, 9.26, 8.29], "O67": [8.37, 7.79, 5.57], "O68": [8.86, 3.25, 8.81], "O69": [8.22, 0.63, 4.18], "O70": [10.38, 9.05, 2.5], "O71": [9.11, 6.4, 3.88], "O72": [7.87, 10.01, 6.6], "Ti73": [10.1, 7.09, 2.41], "Ti74": [6.88, 0.27, 3.06], "Ti75": [0.61, 5.41, 10.81], "Ti76": [2.98, 2.71, 10.76], "Ti77": [8.49, 1.1, 5.98], "Ti78": [4.95, 5.67, 3.89], "Ti79": [7.42, 7.51, 3.91], "Ti80": [9.43, 6.11, 5.74], "Ti81": [3.8, 7.49, 6.71], "Ti82": [4.58, 8.16, 1.65], "Ti83": [1.9, 1.37, 3.67], "Ti84": [1.07, 6.27, 8.04], "Ti85": [3.83, 9.94, 8.34], "Ti86": [7.85, 9.9, 8.75], "Ti87": [0.51, 3.39, 6.18], "Ti88": [2.47, 10.56, 0.81], "Ti89": [1.44, 9.22, 3.44], "Ti90": [6.04, 1.59, 7.64], "Ti91": [1.59, 10.61, 6.23], "Ti92": [5.01, 2.14, 4.78], "Ti93": [0.11, 8.61, 9.93], "Ti94": [6.15, 4.94, 6.49], "Ti95": [5.8, 7.1, 9.22], "Ti96": [2.7, 2.28, 7.46], "Ti97": [3.92, 4.97, 1.14], "Ti98": [9.79, -0.08, 1.13], "Ti99": [6.17, 9.84, 5.77], "Ti100": [9.58, 9.05, 6.4], "Ti101": [9.91, 3.35, 2.09], "Ti102": [5.78, 3.96, 9.72], "Ti103": [6.61, 3.27, 1.87], "Ti104": [2.11, 5.84, 4.5], "Ti105": [8.69, 4.97, 8.52], "Ti106": [7.34, 8.94, 0.95], "Ti107": [10.29, 2.3, 9.58], "Sc108": [5.48, 0.38, 0.22]}}, "gap_in_hse06_ev": 4.27, "gap_in_r2scan_ev": 3.01, "levels": [{"charges": "0/−1", "above_valence_edge_in_hse06_ev": 1.18, "below_conduction_edge_in_hse06_ev": 3.08, "above_valence_edge_in_r2scan_ev": 0.45, "notes_on_hse06": ["Here the spin changes on the atoms beside the Sc, and hardly on the Sc itself."]}], "vertical_levels": [{"from_charge": "0", "to_charge": "−1", "above_valence_edge_in_hse06_ev": 2.71, "below_conduction_edge_in_hse06_ev": 1.56}], "states_in_hse06": [{"charge": "0", "unpaired_electrons": 1, "carriers": "on or beside the defect", "lowest_of_the_charges_tried_at_fermi_levels": "below 1.18 eV", "formation_energy_in_r2scan_ev": 1.17, "bonds_of_the_added_Sc": "O at 2.03, O at 2.03, O at 2.08, O at 2.10, O at 2.11, O at 2.29 Å", "atoms_with_most_spin": [{"atom": "O5", "spin": 0.54, "from_the_added_atom_angstrom": 2.1, "bonds": "Ti at 1.99, Ti at 2.03, Sc at 2.11 Å"}, {"atom": "O64", "spin": 0.44, "from_the_added_atom_angstrom": 3.8, "bonds": "Ti at 1.93, Ti at 1.94, Ti at 2.12 Å"}], "other_minima": [{"uncorrected_energy_over_this_in_hse06_ev": 0.63, "unpaired_electrons": 1}], "unpaired_electrons_tried_in_either_method": [1], "starts": {"HSE06": 4, "r²SCAN": 9}, "largest_force_ev_per_angstrom": 0.023, "relaxed_positions_of_atoms_that_moved_over_0.15_angstrom": {"O5": [6.51, 1.37, 1.58], "O27": [0.85, 2.66, 3.08], "O38": [3.48, 0.95, 1.08], "O40": [3.72, 10.4, 10.16], "O41": [3.12, 4.93, 3.48], "O57": [5.75, 1.93, 9.44], "Ti97": [4.0, 4.96, 1.0], "Sc108": [5.29, 0.36, 0.19]}}, {"charge": "−1", "unpaired_electrons": 0, "lowest_of_the_charges_tried_at_fermi_levels": "above 1.18 eV", "formation_energy_in_r2scan_ev": 1.63, "correction_included_in_hse06_ev": 0.02, "bonds_of_the_added_Sc": "O at 2.00, O at 2.02, O at 2.03, O at 2.10, O at 2.12, O at 2.37 Å", "unpaired_electrons_tried_in_either_method": [0], "starts": {"HSE06": 3, "r²SCAN": 7}, "largest_force_ev_per_angstrom": 0.032, "relaxed_positions_of_atoms_that_moved_over_0.15_angstrom": {"O38": [3.5, 0.95, 1.08], "O40": [3.72, 10.39, 10.16], "O41": [3.1, 4.93, 3.51], "O57": [5.73, 1.95, 9.42], "Ti97": [4.01, 4.97, 1.01]}}]}